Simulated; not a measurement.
{"formula": "Ca2AuGe3", "space_group": "Fmmm", "property": "plasma frequency and Fermi velocity", "method": {"name": "r²SCAN", "program": "The DFT code and BoltzTraP2 26.3.1", "known_error": "In our tests on 28 metals, its plasma frequencies missed the measured ones by 13% in the median and were mostly too high, most of all in the magnets Fe and FeSn, at 1.7 and 2.6 times the measured."}, "notes": ["BoltzTraP2 interpolated the bands from 320 irreducible k-points. The sums over the Fermi surface are at 300 K, without spin–orbit coupling. The plasma frequency is Drude's, unscreened. All electrons are taken to have one mean free path λ, which isn't calculated. Correlations that make electrons heavier are left out."], "values": {"plasma_frequency_eV": 2.03, "rms_fermi_velocity_1e5_m_per_s": 5.32, "resistivity_times_mean_free_path_1e-16_ohm_m2": 65.1, "lowest_plasma_frequency_eV": 1.67, "highest_plasma_frequency_eV": 2.32, "resistivity_times_mean_free_path_along_best_axis_1e-16_ohm_m2": 51.3, "resistivity_times_mean_free_path_along_worst_axis_1e-16_ohm_m2": 104}, "structure": {"cell": {"a": 8.482, "b": 8.706, "c": 14.692}, "sites": [["Ca", "8f", 0.25, 0.25, 0.25], ["Ca", "8h", 0, 0.2491, 0], ["Au", "8i", 0, 0, 0.3334], ["Ge", "8i", 0, 0, 0.1649], ["Ge", "16n", 0.2479, 0, 0.0823]], "relaxed_in": "r²SCAN", "starting_structure": "a calculated one from the Alexandria database"}, "ground_state": {"method": "r²SCAN", "program": "dft", "energy_above_hull_meV_per_atom": 4, "magnetic_order": "none"}, "notes_on_the_results": {"notes": ["The plasma frequency is 2.32 eV along a, 2.04 along c and 1.67 along b, with a root mean square of 2.03. On their own k-mesh, these sums have 0.13 states per eV and atom at the Fermi level.", "The resistivity times λ is 51.3 × 10⁻¹⁶ Ω m² along a, 59.1 along c and 104 along b, with a harmonic mean of 65.1."]}, "run_times": {"this_property": ["r²SCAN single point with band energies, 5 runs (12 atoms, 192 k-points): from 17 s (bands at 62 k-points) to 66 s (bands at 320 k-points) on 16 vCPUs (Intel Xeon), summing to 3.6 min.", "BoltzTraP2, band interpolation and Boltzmann transport, 3 runs (12 atoms, 6 bands): from 3 s (62 irreducible k-points) to 4 s (320 irreducible k-points) on 4 vCPUs (AMD EPYC), summing to 10 s.", "Together these used 58 vCPU-minutes."]}}